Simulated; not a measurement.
{"material": "amorphous SiO₂/largely crystalline HfO₂ with an oxide layer of 75% Li and 25% Ta", "family": "dipole layers between amorphous silica and largely crystalline hafnia", "design": {"dopant": "Ta", "codopant": "Li", "share": 75}, "added_cations_1e14_per_cm2": {"Li": 5.44, "Ta": 1.81}, "method": "Learned potentials made this structure. NEP89 quenched the two films, and PET-MAD relaxed them, and then, with every mass set to 25 u, melted the middle of the stack at 5000 K, held it at 3200 K for 4.5 ps, cooled it to 1400 K in 9 ps and then to 100 K, and relaxed it. r²SCAN at 500 eV (PAW, Γ point, dipole correction) then relaxed it for up to 12 steps, towards 0.12 eV/Å. Atoms tagged 0 stayed where the potentials put them, and those tagged 2 moved as one body. The undoped stacks' and crystalline oxides' values were calculated beforehand in the DFT code, with the same PAW files. A threshold shift is the vacuum step of a blank, which is the same stack with a layer of HfO₂, less this stack's.", "check_against_measurements": "This method missed its check: for six elements, differences between mean shifts were 0.32 V off, where 0.25 was allowed and predicting no change gives 0.44. That supports a large change's direction, and not its size. The other quantities are unchecked. No measured shift was compared for Li.", "limits": "There is no silicon channel, gate metal or fixed charge, and the layer was put at the interface by hand. The potentials have no explicit long-range electrostatics. PET-MAD's energies favour large dipoles more than r²SCAN's do, so it probably exaggerates differences between layers. The slab's free faces can set its gap. The melt's height is fixed by an assumed volume for each oxide, which the added thickness mostly repeats.", "note": "This is one small glass. Its step scatters from glass to glass by 0.6 to 1.2 V, depending on the layer, so only the mean of many is a prediction. A state's shares are as the DFT code divides it among the atoms, and another division would give other shares.", "zero_of_the_shifts": "The blank only adds HfO₂ to HfO₂, which should shift nothing, yet its vacuum step lies 0.26 ± 0.05 V from that of the stack with no layer, for an unknown cause. So the zero of these shifts is unsure by about that much, and those from the blank were mostly more negative than the measured ones.", "threshold_shift_of_all_cells_V": {"mean": -0.899, "standard_error": 0.077, "cells": 127, "mean_from_the_stack_with_no_layer": -0.644}, "r2SCAN": {"vacuum_step_hafnia_less_silica_eV": 0.164, "slab_gap_eV": 4.028, "highest_filled_state_shares": {"O": 0.93, "Si": 0.0, "Hf": 0.06, "Ta": 0.01, "Li": 0.0}, "lowest_empty_state_shares": {"O": 0.65, "Si": 0.19, "Hf": 0.02, "Ta": 0.09, "Li": 0.04}, "threshold_shift_V": -1.824, "largest_force_left_eV_per_angstrom": 0.113, "dopants": {"Li": {"effective_coordination_number": 3.18, "oxygen_bond_angstrom": 1.981, "share_of_its_oxygens_on_Si": 0.47, "share_of_its_oxygens_on_Hf": 0.58}, "Ta": {"effective_coordination_number": 3.98, "oxygen_bond_angstrom": 1.863, "share_of_its_oxygens_on_Si": 0.33, "share_of_its_oxygens_on_Hf": 0.56}}, "Si_O_Si_bridges": 44, "oxygens_on_one_Si": 8, "O_O_bonds": 0}, "structure_from_the_learned_potentials": {"cell_angstrom": [10.5, 10.5, 28.0], "elements": "O O O O O O Si O O O O Si O Si O O O O O O Si Si O O O Si O O Si Si O O Si O O O Si Si O O O Si O Si O Si O O O O O Si Si Si O O Si Si O Si O Si O Si O O O Si O O O Si O Hf Hf O O Hf O Hf Hf O O Hf O O Hf O O O O O Hf Hf Hf O O O O O O Hf O Hf O O O Hf O Hf O Hf Hf Hf O O Hf O O O O O O Hf O O O O O O O O Hf O O O Hf Hf O O Hf Hf O O O Ta Li Li Li Li Li O O Li O O O O Ta O", "tags": "0111001010010010101010111001010000101100101101000110011100100100110111011222112211222222211111112221222212221112211111212111122211211221212221111111111111111111", "positions_angstrom": [[5.513, 0.102, 5.507], [9.872, 0.56, 9.813], [9.542, 7.954, 14.849], [6.185, 7.213, 10.249], [1.048, 9.253, 6.27], [4.401, 6.578, 8.395], [4.348, 3.82, 9.613], [0.268, 1.223, 5.466], [6.336, 1.378, 12.4], [9.171, 1.807, 7.452], [7.974, 6.078, 5.338], [5.527, 2.809, 12.262], [6.774, 4.021, 6.316], [9.333, 6.546, 8.079], [10.08, 0.174, 12.484], [2.059, 8.61, 8.584], [9.798, 8.657, 10.734], [5.366, 3.629, 8.398], [9.37, 6.416, 9.72], [2.837, 3.448, 8.957], [5.04, 7.736, 9.297], [8.251, 4.642, 6.116], [4.05, 5.18, 10.461], [7.942, 7.255, 11.953], [5.077, 2.856, 10.678], [6.03, 10.327, 8.521], [4.247, 4.987, 6.353], [6.281, 0.237, 10.028], [10.263, 1.562, 8.604], [2.32, 8.433, 10.156], [8.074, 7.434, 7.525], [4.642, 2.486, 6.099], [9.298, 1.867, 5.832], [9.106, 3.44, 5.394], [1.588, 9.723, 10.828], [2.879, 0.58, 6.006], [5.757, 0.136, 11.564], [9.602, 6.499, 14.082], [4.71, 0.629, 7.98], [7.489, 8.835, 5.411], [6.46, 3.935, 12.825], [4.408, 0.924, 6.39], [10.194, 6.585, 12.459], [3.137, 1.411, 12.382], [7.22, 0.104, 7.467], [2.76, 5.655, 11.317], [5.75, 8.758, 8.284], [9.016, 5.047, 7.505], [2.831, 7.26, 6.45], [2.18, 1.916, 11.083], [4.111, 0.333, 11.592], [1.318, 0.357, 6.386], [1.547, 7.996, 7.177], [1.686, 3.187, 10.127], [1.992, 6.958, 10.678], [1.595, 4.471, 11.115], [7.268, 7.373, 6.091], [4.265, 6.544, 6.773], [6.266, 9.238, 12.118], [5.257, 3.793, 6.785], [1.049, 0.831, 7.923], [6.413, 7.651, 11.793], [5.643, 7.14, 6.131], [7.098, 10.354, 5.855], [4.032, 2.643, 12.923], [3.951, 8.567, 10.205], [0.276, 7.023, 7.459], [10.41, 10.121, 11.058], [5.31, 6.916, 12.639], [0.307, 2.91, 9.35], [8.124, 0.929, 5.194], [9.347, 7.185, 11.175], [0.203, 9.288, 17.026], [0.355, 1.835, 22.376], [0.355, 7.09, 22.374], [5.608, 2.988, 22.797], [2.113, 4.84, 19.239], [5.375, 3.402, 17.322], [9.109, 8.24, 22.798], [9.106, 9.675, 21.27], [8.843, 3.235, 17.251], [8.557, 3.012, 15.296], [2.1, 8.238, 22.8], [7.355, 7.092, 22.379], [7.355, 0.586, 20.789], [3.854, 0.586, 20.787], [2.105, 4.424, 21.277], [5.606, 8.24, 22.806], [9.106, 5.798, 22.747], [6.994, 2.252, 17.997], [5.646, 10.029, 19.057], [2.119, 9.875, 19.18], [5.477, 8.543, 17.164], [0.351, 0.086, 18.461], [7.51, 0.456, 18.619], [9.194, 6.976, 18.337], [7.359, 3.312, 20.982], [3.855, 5.837, 20.792], [0.358, 5.829, 20.794], [7.164, 7.254, 16.84], [0.357, 3.303, 20.985], [3.855, 7.088, 22.378], [5.602, 0.548, 22.744], [2.104, 9.673, 21.269], [2.682, 6.796, 15.196], [0.355, 8.553, 20.976], [2.108, 5.796, 22.748], [5.607, 4.429, 21.273], [5.309, 5.43, 15.084], [3.771, 0.385, 18.508], [5.711, 7.197, 18.862], [5.605, 9.676, 21.274], [9.109, 4.426, 21.276], [7.297, 6.017, 18.515], [5.569, 4.696, 19.055], [7.241, 4.614, 16.982], [1.754, 5.208, 15.982], [9.441, 1.509, 18.074], [2.103, 2.985, 22.805], [5.684, 2.877, 15.508], [3.856, 3.311, 20.988], [3.67, 7.703, 17.67], [8.942, 4.502, 19.097], [3.914, 6.036, 18.684], [0.241, 4.131, 17.226], [9.104, 0.545, 22.742], [3.856, 8.56, 20.989], [0.355, 0.579, 20.791], [3.591, 4.714, 17.123], [4.08, 2.284, 18.325], [7.354, 5.838, 20.794], [2.454, 0.762, 13.68], [8.91, 8.319, 16.81], [9.106, 2.988, 22.802], [5.603, 5.798, 22.747], [4.337, 10.206, 16.807], [7.356, 1.842, 22.372], [0.216, 5.575, 18.698], [7.354, 8.56, 20.988], [2.104, 0.543, 22.741], [3.854, 1.838, 22.373], [6.998, 4.246, 14.753], [7.475, 9.767, 16.998], [0.289, 5.542, 14.641], [1.866, 1.159, 17.276], [1.742, 1.457, 15.379], [2.498, 3.284, 18.153], [9.202, 1.702, 13.998], [2.071, 8.097, 16.76], [10.23, 9.74, 14.095], [2.988, 0.508, 9.789], [5.092, 8.195, 15.175], [1.927, 3.25, 15.184], [1.044, 5.207, 12.989], [0.054, 0.991, 15.079], [8.215, 5.753, 14.233], [9.096, 9.729, 19.174], [2.949, 5.809, 12.871], [4.365, 6.745, 14.313], [1.205, 6.562, 17.338]]}, "structure_after_r2SCAN": {"cell_angstrom": [10.5, 10.5, 28.0], "elements": "O O O O O O Si O O O O Si O Si O O O O O O Si Si O O O Si O O Si Si O O Si O O O Si Si O O O Si O Si O Si O O O O O Si Si Si O O Si Si O Si O Si O Si O O O Si O O O Si O Hf Hf O O Hf O Hf Hf O O Hf O O Hf O O O O O Hf Hf Hf O O O O O O Hf O Hf O O O Hf O Hf O Hf Hf Hf O O Hf O O O O O O Hf O O O O O O O O Hf O O O Hf Hf O O Hf Hf O O O Ta Li Li Li Li Li O O Li O O O O Ta O", "tags": "0111001010010010101010111001010000101100101101000110011100100100110111011222112211222222211111112221222212221112211111212111122211211221212221111111111111111111", "positions_angstrom": [[5.513, 0.102, 5.507], [9.878, 0.569, 9.82], [9.431, 7.805, 14.868], [6.161, 7.192, 10.266], [1.048, 9.253, 6.27], [4.401, 6.578, 8.395], [4.343, 3.806, 9.612], [0.268, 1.223, 5.466], [6.258, 1.346, 12.407], [9.171, 1.807, 7.452], [7.974, 6.078, 5.338], [5.456, 2.776, 12.254], [6.774, 4.021, 6.316], [9.333, 6.546, 8.079], [10.059, 0.102, 12.488], [2.059, 8.61, 8.584], [9.854, 8.632, 10.666], [5.366, 3.629, 8.398], [9.329, 6.409, 9.712], [2.837, 3.448, 8.957], [5.041, 7.736, 9.302], [8.251, 4.642, 6.116], [4.045, 5.172, 10.445], [7.935, 7.381, 11.943], [5.039, 2.815, 10.659], [6.03, 10.327, 8.521], [4.247, 4.987, 6.353], [6.28, 0.214, 10.034], [10.263, 1.562, 8.604], [2.326, 8.451, 10.155], [8.074, 7.434, 7.525], [4.642, 2.486, 6.099], [9.298, 1.867, 5.832], [9.106, 3.44, 5.394], [1.594, 9.744, 10.813], [2.879, 0.58, 6.006], [5.686, 0.117, 11.552], [9.515, 6.389, 14.046], [4.71, 0.629, 7.98], [7.489, 8.835, 5.411], [6.383, 3.924, 12.762], [4.408, 0.924, 6.39], [10.14, 6.556, 12.432], [3.071, 1.39, 12.375], [7.22, 0.104, 7.467], [2.747, 5.655, 11.279], [5.75, 8.758, 8.284], [9.016, 5.047, 7.505], [2.831, 7.26, 6.45], [2.108, 1.924, 11.082], [4.048, 0.356, 11.521], [1.318, 0.357, 6.386], [1.547, 7.996, 7.177], [1.668, 3.192, 10.109], [2.0, 6.975, 10.665], [1.565, 4.498, 11.057], [7.268, 7.373, 6.091], [4.265, 6.544, 6.773], [6.118, 9.206, 12.125], [5.257, 3.793, 6.785], [1.049, 0.831, 7.923], [6.367, 7.628, 11.82], [5.643, 7.14, 6.131], [7.098, 10.354, 5.855], [3.951, 2.639, 12.894], [3.954, 8.581, 10.193], [0.276, 7.023, 7.459], [10.417, 10.104, 11.049], [5.313, 6.819, 12.657], [0.298, 2.925, 9.314], [8.124, 0.929, 5.194], [9.324, 7.2, 11.159], [0.068, 9.149, 16.962], [0.151, 1.6, 22.287], [0.152, 6.855, 22.286], [5.404, 2.754, 22.709], [1.928, 4.593, 19.15], [5.228, 3.248, 17.202], [8.905, 8.005, 22.71], [8.902, 9.44, 21.182], [8.687, 3.054, 17.197], [8.456, 2.866, 15.226], [1.896, 8.003, 22.712], [7.151, 6.857, 22.29], [7.151, 0.351, 20.701], [3.651, 0.351, 20.699], [1.902, 4.19, 21.189], [5.402, 8.005, 22.718], [8.902, 5.563, 22.659], [6.831, 2.096, 17.888], [5.436, 9.84, 18.918], [1.923, 9.643, 19.108], [5.283, 8.393, 17.144], [0.172, -0.081, 18.426], [7.328, 0.305, 18.529], [9.033, 6.778, 18.291], [7.155, 3.077, 20.894], [3.652, 5.602, 20.704], [0.155, 5.594, 20.706], [6.999, 7.133, 16.829], [0.153, 3.068, 20.896], [3.651, 6.853, 22.29], [5.399, 0.313, 22.656], [1.9, 9.438, 21.18], [2.597, 6.606, 15.178], [0.152, 8.318, 20.887], [1.904, 5.561, 22.66], [5.403, 4.194, 21.184], [5.239, 5.33, 15.109], [3.542, 0.221, 18.444], [5.53, 7.004, 18.816], [5.401, 9.442, 21.186], [8.905, 4.192, 21.188], [7.128, 5.843, 18.458], [5.398, 4.502, 18.958], [7.12, 4.468, 16.892], [1.627, 5.038, 15.943], [9.238, 1.325, 18.045], [1.9, 2.75, 22.717], [5.572, 2.751, 15.375], [3.652, 3.076, 20.9], [3.514, 7.5, 17.61], [8.761, 4.294, 19.017], [3.743, 5.829, 18.618], [0.066, 3.963, 17.129], [8.9, 0.31, 22.654], [3.652, 8.325, 20.901], [0.151, 0.344, 20.702], [3.438, 4.531, 17.042], [3.972, 2.093, 18.189], [7.15, 5.604, 20.706], [2.434, 0.665, 13.644], [8.745, 8.197, 16.844], [8.902, 2.753, 22.714], [5.4, 5.563, 22.658], [3.951, 10.005, 16.708], [7.152, 1.607, 22.283], [0.043, 5.366, 18.617], [7.151, 8.325, 20.899], [1.9, 0.308, 22.652], [3.651, 1.603, 22.285], [6.923, 4.131, 14.711], [7.296, 9.649, 16.906], [0.197, 5.392, 14.552], [1.672, 1.095, 17.387], [1.763, 1.239, 15.437], [2.353, 3.065, 18.059], [9.27, 1.63, 13.987], [1.904, 7.95, 16.743], [10.128, 9.601, 14.119], [2.987, 0.538, 9.821], [4.965, 8.1, 15.136], [1.872, 3.025, 15.217], [0.996, 5.207, 12.915], [0.075, 0.826, 15.078], [8.128, 5.636, 14.116], [8.89, 9.494, 19.046], [2.908, 5.779, 12.834], [4.285, 6.619, 14.302], [1.06, 6.38, 17.292]]}, "run_times": ["melt and quench of 2 cells with the learned potential PET-MAD, 64 runs (160 atoms): 2,686 to 5,239 s each on 4 vCPUs (AMD EPYC, Intel Xeon).", "r²SCAN relaxation, 127 runs (160 atoms): 99 to 911 s each on 16 vCPUs (AMD EPYC, Intel Xeon).", "HSE06 single point, 3 runs (160 atoms): 622 to 738 s each on 16 vCPUs (Intel Xeon)."]}